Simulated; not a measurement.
{"formula": "Ba3Tm2O5Cl2", "space_group": "I4/mmm", "property": "refractive index and optical absorption", "method": {"name": "r²SCAN by independent particles, moved to HSE06's gap, without excitons, local fields, phonons or spin–orbit coupling", "program": "our DFT code"}, "notes": ["The 4f electrons of Tm are held in the core, so every transition from or to them is missing, and the real crystal can absorb light below these onsets.", "Coordinates of k are in the reciprocal axes of the conventional cell.", "The remaining notes are on the crystal's structure and ground state.", "Tm is calculated as trivalent, with its 4f electrons held in the core, so their moment and levels are left out. Its PAW file is pslibrary's, regenerated with an added f projector that was set by agreement with VASP.", "Tm's empty 4f level may really lie below the conduction band, and narrow the gap.", "The gap in r²SCAN is usually too narrow, unless a real 4f level lies inside it."], "structure": {"cell": {"a": 4.365, "c": 24.783}, "sites": [["Ba", "2a", 0, 0, 0], ["Ba", "4e", 0, 0, 0.1609], ["Tm", "4e", 0, 0, 0.4159], ["O", "2b", 0, 0, 0.5], ["O", "8g", 0, 0.5, 0.0949], ["Cl", "4e", 0, 0, 0.2958]], "relaxed_in": "r²SCAN", "starting_structure": "a calculated one from the Open Quantum Materials Database"}, "values": {"refractive_index_at_long_wavelengths": 1.87, "electronic_permittivity": 3.5, "refractive_index_at_589_nm": 1.9, "refractive_index_at_589_nm_by_polarisation": {"across c": 1.9, "along c": 1.91}, "birefringence_at_long_wavelengths": 0.01, "birefringence_at_589_nm": 0.01, "abbe_number": 44, "onset_of_direct_absorption_at_1_per_μm_eV": 6.14, "onset_above_band_gap_eV": 0.89, "onset_of_direct_absorption_at_10_per_μm_eV": 6.48, "direct_absorption_at_589_nm_per_μm": 0, "efficiency_of_an_ideal_solar_cell_0.5_μm_thick_by_direct_absorption_percent": 0.0}, "ground_state": {"method": "r²SCAN", "program": "our DFT code", "energy_above_hull_meV_per_atom": 0, "magnetic_order_without_4f_moments": "none"}, "notes_on_the_results": {"notes": ["Every transition is moved up by 0.99 eV, which makes the least direct gap 5.27 eV, as in HSE06. The band gap in HSE06 is 5.24 eV, and without phonons nothing is absorbed between the two.", "The transition across r²SCAN's least direct gap, at the zone-boundary point k = (0, 0, 1), is forbidden or nearly so: its Kane energy 2|p|²/m is under 0.01 eV. The first transition at that point whose mean Kane energy is 1 eV or more lies 0.89 eV higher.", "Direct absorption that is under 1 per μm, but can still matter in a thick piece, begins at the least direct gap of 5.27 eV.", "Some polarisation reaches 1 per μm at 6.13 eV, and at 6.32 eV all of them do, a spread of 0.19 eV. By axis, it is first reached at 6.13 eV across c and 6.32 eV along c.", "Up to 12 eV, the mean ε₂, smoothed, has peaks of 4.8 at 7.5 eV and 5.8 at 9.3 eV.", "The onsets share the error of HSE06's gap. In our tests on crystals other than halides to which it gave 4 to 6 eV, HSE06 missed 14 measured band gaps by 0.4 eV on average, nearly always too narrow, and 28 edges of absorption by as much, either way."], "on_the_method": {"known_error": "We have no test with 4f electrons held in the core, and in our tests on 54 other crystals with direct gaps over 1.2 eV, it missed the refractive index measured below the gap by 3% on average."}}, "run_times": {"this_property": ["Our DFT code, HSE06 single point with band energies (12 atoms, 25 k-points, bands at 4 k-points): 61 s on 16 vCPUs (AMD EPYC).", "Our DFT code, r²SCAN single point with independent-particle optics, 2 runs (12 atoms, 100 k-points): 14 s (1 k-point for the optics, 50 empty bands) and 5.0 min (71 empty bands) on 4 vCPUs (AMD EPYC).", "Together these used 37 vCPU-minutes."]}}